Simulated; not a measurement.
{"formula": "CaZnOS", "space_group": "P6_3mc", "property": "an insulator's band gap by Slater's half-occupation idea, a semilocal stand-in for GW", "method": {"name": "the DFT-1/2 method, starting from the crystal as relaxed in r²SCAN", "program": "VASP 6.6.1; Quantum ESPRESSO 7.5 for the free atoms' tabulated potentials", "run_in": "PBEsol-1/2", "in_general": "Ferreira, Marques and Teles's method (2008) adds to PBEsol the change in an atom's potential on losing half an electron, cut off to give the widest gap. It is self-consistent, without spin–orbit coupling. Against Tran and Blaha's measured gaps (2017), ours average 0.3 eV too wide for 32 semiconductors (at worst 1.0), and too narrow for five wide-gap oxides (0.5), seven wide-gap halides (1.0), and copper(I) oxide and halides (0.9). Quantum ESPRESSO's atomic code gives that change in the potential, and VASP the levels. Our own scripts trim the change, add it to the PAW data, choose the shells and radii, and find the band edges.", "caveats": ["Its base functional and its rule for d shells were kept here partly because the alternatives overshot measured gaps further, and this crystal may have been among those compared."]}, "structure": {"cell": {"a": 3.75, "c": 11.333}, "sites": [["Ca", "2b", "1/3", "2/3", 0], ["Zn", "2a", 0, 0, 0.229], ["O", "2a", 0, 0, 0.0616], ["S", "2b", "1/3", "2/3", 0.3107]], "relaxed_in": "r²SCAN", "starting_structure": "a calculated one from the Materials Project"}, "values": {"band_gap_in_PBEsol-1/2_in_eV": 4.65, "excess_of_the_least_direct_gap_over_the_band_gap_in_PBEsol-1/2_in_eV": 0}, "notes_on_the_results": {"notes": ["Band gap in PBEsol-1/2, by VASP, on the structure that r²SCAN gave: 4.65 eV, direct, at Γ.", "In plain PBEsol, the valence top's projection on the atoms' orbitals is 67% S p, 17% Zn d and 11% O p. O 2p and Zn 3d each held at least a quarter of the top at a later stage, once another shell had been corrected. Half an electron was taken from each of S 3p, O 2p and Zn 3d.", "The radii were scanned on a coarser k-mesh, where plain PBEsol gives a gap of 2.67 eV. Each shell was scanned with the other kept shells corrected. With S 3p's potential cut off at 1.60, 1.87 and 2.19 Å, the gap is 4.41, 4.64 and 4.41 eV, against 3.13 without it, so 1.87 Å was taken. With O 2p's potential cut off at 1.19, 1.39 and 1.63 Å, the gap is 4.59, 4.64 and 4.59 eV, against 3.76 without it, so 1.39 Å was taken. With Zn 3d's potential cut off at 0.63, 0.74 and 0.87 Å, the gap is 4.61, 4.64 and 4.61 eV, against 4.20 without it, so 0.74 Å was taken.", "With the correction, the projection is 71% S p and 16% Zn d at the valence top, and 35% Zn s, 34% S s and 16% Ca s at the conduction bottom. Only 58% of the bottom projects on the atoms' orbitals, so much of it lies outside their spheres, which those shares don't show.", "Band gap in r²SCAN itself, by our DFT code in the ground state: 3.39 eV, direct, at Γ."]}, "run_times": {"this_calculation": ["VASP, PBEsol-1/2 ground state and band-edge search, with the coarser runs that choose the correction (8 atoms, 72 k-points): 3.9 min on 16 vCPUs (AMD EPYC)."]}}